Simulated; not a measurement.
{"film": "amorphous In–Zn oxide (In:Zn = 2:1)", "defect": "one added F", "series": "Added F atoms in amorphous In–Zn oxide (In:Zn = 2:1), from site to site", "method": "Plane-wave PAW DFT in our DFT code, at the one k-point (¼, ¼, ¼) and at the film's own fixed lattice. r²SCAN found the structures, with the middle of a smooth cutoff at 330 eV in the searches and then at 540 eV. HSE06, DD-PBE0 and HISS are single points at those structures, at 510 eV. DD-PBE0 has 1/ε∞ = 0.246 of exact exchange, by the film's calculated ε∞, and HISS is a double range-separated hybrid. An even number of electrons was relaxed without spin, and then tested for a lower magnetic state in r²SCAN, but not in the hybrids. \"HSE06, relaxed\" is no single point, but has each structure converged again in HSE06. At each charge DFT relaxed starting structures about the site. Where a first round of those gave a form of the wanted sort, with an even number of electrons, a learned potential proposed more. The lowest form of that sort was taken, which needn't be the lowest in the cell. Where hops were searched, it then settled, step by step, into any lower minimum that it reaches with its charge kept, either over less than 0.2 eV or, if that minimum is no hop away, by a way no higher than its lowest hop. The film wasn't annealed about it. Only the ion F⁻ was searched, between the film's atoms or in the place of an O that it pushes out. The first starts lay within about 3.5 Å of the chosen O, and were followed wherever they relaxed to. A formation energy has the Fermi level at the same method's conduction edge, counts F from ½F₂ at rest, and has Kumagai and Oba's correction for a charge's images. The edges are from a 2×2×2 mesh through Γ. Electrons that spread over more than a quarter of the atoms are the band's, and give no value. Atoms' charges and spins, lengths and harmonic wavenumbers are r²SCAN's, the last with all but the defect's own atoms held. A free energy adds the ideal gases, those atoms' modes and an O₂'s spin states, less the chosen O's three modes for each O of the film that those atoms include or replace, and no other change in the film's vibrations or edges. To see whether the glass itself had relaxed, each of r²SCAN's forms was undone and relaxed, which can miss a gain. A form one hop away wasn't, and may include one. It's the end of a hop that was recorded, and others may end lower. In, Ga and Zn count as bonded to O, F or N within 2.65, 2.35 and 2.5 Å, and to Cl within 0.35 more. Two anions are bonded within 2.1 Å, or 2.3 with Cl. A metal's count of O leaves out an added O₂. Its bond to O is broken or made if it passes that length by 0.15 Å on both sides. Coordinates are in Å from the middle of the defect's anions, or from the O that has most of a lone hole, as are a form's distances to the chosen site and to other forms. The film's change leaves out any atom that is added or taken out, with its bonds.", "film's_making": "The film is modelled by 8 cubic, periodic and stoichiometric cells of 168 atoms, with no surface and no hydrogen of their own. A learned potential cooled each from a melt, at 30 K/ps from 1,900 to 700 K, at no pressure. Most compositions were cooled more slowly, but those like this one then tend to crystallise. r²SCAN relaxed the cells to zero pressure, though a cube keeps a shear stress of about 1 GPa, and aged them: it put a vacancy (neutral, and +2) or a proton at each O, or a hydride beside each metal atom, relaxed, undid that and relaxed again, and kept any form that was over 0.04 eV lower with no O–O or metal–metal bond. A wider search can still find lower ones. A sputtered or ALD film isn't made so, and its structure may differ.", "known_errors": "At 30 sites of ten such defects in three compositions, r²SCAN's search was repeated with up to twice the starts and other random shakes. Of their 55 forms, 51 kept their energy within 0.05 eV. The other four differed by 0.3 to 0.5 eV (20 to 35% of r²SCAN's mean gap), two each way, so a search can miss a lower form. In cells four times as large, relaxed again in r²SCAN at the lower cutoff and with no new search, 55 formation energies moved by 0.13 eV, and 39 levels by 0.12 (root mean squares; both about 9% of that gap). Those of charged added O, of two holes and of two trapped electrons moved by up to 0.5. At the same structures, 16 r²SCAN levels differed in VASP by 0.04 eV, and 47 formation energies by 0.08 (root mean squares; 3 and 6% of that gap).", "lab_check": "No energy or level of this defect in an amorphous film was compared with a measurement, so those and their trends with composition are unchecked. In crystals, the enthalpies of making ZnF₂ and GaF₃ from their metals' oxides and F₂, with O₂ given off, were compared with measured ones, at 298 K and with r²SCAN's harmonic modes. HSE06's were 2.5% off (0.05 eV for each F; a root mean square), within our bar of 0.2 eV, r²SCAN's and DD-PBE0's 3%, and HISS's 6%. HSE06's gap of amorphous InGaZnO₄ is 21% under measured ones, and DD-PBE0's and HISS's are 8 to 9% over.", "cell": {"atoms": "In48 Zn24 O96", "side_Å": 13.05, "film's_density_g/cm³": 6.48}, "site": "cell 1, site 108, an O that was chosen at random, apart from its cell's others", "cell's_gap_eV": {"r²SCAN": 0.94, "HSE06": 1.98, "DD-PBE0": 2.62, "HISS": 2.84, "HSE06, relaxed": 2.05}, "calculated_static_permittivity_in_the_correction": 14.2, "charges": [{"charge": "−1", "starting_structures": "54", "it_is": "a fluoride ion", "its_anions": [{"atom": "F", "its_metals_(and_how_many_O_each_has)": "Zn at 2.04 Å (3 O), In at 2.25 Å (4 O), Zn at 2.26 Å (4 O)", "Bader_charge_e": -0.8}], "from_the_chosen_site_Å": 8.01, "film's_change": {"furthest_move": "O by 0.90 Å", "move_over_0.5_Å": "3 O and 1 Zn", "bonds_broken": "1 In–O and 2 Zn–O", "bonds_made": "3 In–O"}, "atoms_within_3.5_Å_xyz": "F 0.00 0.00 0.00; Zn -1.50 -1.05 0.90; In 0.97 -1.90 -0.70; Zn 0.69 2.13 0.34; O 2.37 1.12 0.60; O -0.34 -2.57 0.80; O -2.33 1.00 -1.44; O 2.11 -0.73 -1.95; O -0.99 2.55 1.30; O -2.50 0.33 1.81; Zn 2.15 0.11 2.30; O 0.25 1.31 -3.15; O -0.09 -2.39 -2.55", "its_own_atoms'_wavenumbers_cm⁻¹": [333, 276, 158], "formation_energy_eV": {"r²SCAN": -2.88, "HSE06": -2.71, "DD-PBE0": -3.01, "HISS": -3.28, "HSE06, relaxed": -2.76}, "of_which_the_images'_correction_in_r²SCAN_eV": 0.09, "to_add_for_a_free_energy_eV": {"against": "1 bar of F₂", "100 °C": 0.31}}], "repeats": [{"method": "r²SCAN in VASP 6.6.1, with its usual PAW potentials (In_d, Ga_d, Zn, O and F), at 600 eV and at the same k-point and structures. Where a filled level lies within 0.5 eV of the conduction edge, the lower of a singlet and a triplet is taken. A charged cell's PBEsol start warns of BRMIX, as it begins from neutral atoms. The gases, the alignment, the gap and the edge are VASP's own, the last two from a run at Γ alone.", "cell's_gap_eV": 0.92, "formation_energy_by_charge_eV": {"−1": -2.92}}], "note_on_the_runs": "A run of rough relaxations has up to four, with the time of all and the steps of the longest.", "run_times": ["rough r²SCAN relaxations of a search, in our DFT code, 18 runs (168 to 169 atoms): 58 to 1,720 s each on 4 vCPUs (AMD EPYC, Intel Xeon).", "relaxations with a learned potential, and not DFT (169 atoms): 10 s on one shared H100.", "r²SCAN relaxation and single point, in our DFT code, 2 runs (168 to 169 atoms): 186 to 217 s each on 8 vCPUs (AMD EPYC).", "single points in HSE06, DD-PBE0, HISS, with the search for lower states, in our DFT code (169 atoms): 80 s on one H100.", "HSE06 relaxation and single point, in our DFT code (169 atoms): 27 s on one H100.", "r²SCAN force constants by finite differences, in our DFT code, 2 runs (168 to 169 atoms): 168 to 319 s each on 8 vCPUs (AMD EPYC, Intel Xeon).", "the molecule F₂ in each method, with its modes, in our DFT code (2 atoms): 208 s on 8 vCPUs (AMD EPYC 9755).", "single points in HSE06, DD-PBE0, HISS, with the search for lower states, in our DFT code (168 atoms): 57 s on one H200.", "HSE06 relaxation and single point, in our DFT code (168 atoms): 25 s on one H200.", "single points in r²SCAN, HSE06, DD-PBE0, HISS, with the search for lower states, in our DFT code (168 atoms): 126 s on one H200.", "single points in HSE06, with the search for lower states, in our DFT code (168 atoms): 40 s on one H200."]}